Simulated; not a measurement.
{"formula": "EuBi3O4Cl4", "space_group": "Pmm2", "property": "refractive index and optical absorption", "method": {"name": "r²SCAN+rVV10 by independent particles, moved to HSE06's gap, without excitons, local fields, phonons or spin–orbit coupling", "program": "dft", "known_error": "We have no test on magnets, and in our tests on 54 other crystals with direct gaps over 1.2 eV, it missed the refractive index measured below the gap by 3% on average."}, "notes": ["Spin–orbit coupling, which is left out, splits a partly filled f shell, and may change the gap and this spectrum markedly.", "The onsets share the error of HSE06's gap. We have no test on trivalent europium, whose empty 4f level may set the gap, and in our tests on three chalcogenides of divalent europium, whose gaps start from 4f levels, HSE06 was 1 to 1.5 eV narrower than the measured gap.", "The remaining notes are on the crystal's structure and ground state.", "r²SCAN puts Eu's filled 4f levels too high, which narrows the gap of a compound of divalent Eu or closes it, and its volume can be 5% too small. It also binds trivalent Eu too weakly, by about 0.6 eV for each Eu atom beyond its usual error, in our test against measurement.", "Beside the open 4f shell of trivalent Ce, Eu or Yb, the gap in r²SCAN+rVV10 usually opens at the 4f levels, and was 4 to 8 times too narrow in our tests on five oxides.", "r²SCAN+rVV10 can choose the wrong magnetic order, or give one to a crystal that really has none."], "caution": "Some of these results are doubtful; see the notes after them.", "structure": {"cell": {"a": 3.882, "b": 7.794, "c": 7.277}, "sites": [["Eu", "1a", 0, 0, 0], ["Bi", "1b", 0, 0.5, 0.0176], ["Bi", "2h", 0.5, 0.2467, 0.3512], ["O", "1c", 0.5, 0, 0.1848], ["O", "1d", 0.5, 0.5, 0.1808], ["O", "2g", 0, 0.2537, 0.1818], ["Cl", "1a", 0, 0, 0.5454], ["Cl", "1b", 0, 0.5, 0.5403], ["Cl", "2h", 0.5, 0.2338, 0.8342]], "relaxed_in": "r²SCAN+rVV10", "starting_structure": "a calculated one, made by putting other elements into a structure from the Materials Project or the Crystallography Open Database and relaxing it with the learned potential PET-OMat"}, "values": {"refractive_index_at_long_wavelengths": 2.21, "electronic_permittivity": 4.89, "refractive_index_at_589_nm": 2.46, "refractive_index_at_589_nm_by_polarisation": {"along a": 2.59, "along b": 2.49, "along c": 2.3}, "birefringence_at_long_wavelengths": 0.148, "birefringence_at_589_nm": 0.292, "abbe_number": null, "onset_of_direct_absorption_at_1_per_μm_eV": 2.03, "onset_above_band_gap_eV": 0.0, "onset_of_direct_absorption_at_10_per_μm_eV": 3.49, "direct_absorption_at_589_nm_per_μm": 2.7, "efficiency_of_an_ideal_solar_cell_0.5_μm_thick_by_direct_absorption_percent": 21.6}, "ground_state": {"method": "r²SCAN+rVV10", "program": "dft", "energy_above_hull_meV_per_atom": 0, "magnetic_order": "ferromagnetic", "kind_of_order_is_decided_in_this_method": false}, "notes_on_the_results": {"notes": ["Every transition is moved up by 1.88 eV, which makes the least direct gap 2.03 eV, as in HSE06. That is also its band gap.", "The transition across r²SCAN+rVV10's least direct gap, at Γ, is forbidden or nearly so: its Kane energy 2|p|²/m is under 0.01 eV. No transition at that point up to 3.0 eV higher has a mean Kane energy of 1 eV.", "Some polarisation reaches 1 per μm at 2.03 eV, and at 2.11 eV all of them do, a spread of 0.09 eV. By axis, it is first reached at 2.08 eV along a, 2.03 eV along b and 2.11 eV along c.", "Up to 9 eV, the mean ε₂, smoothed by 0.1 eV, has peaks of 1.1 at 2.3 eV, 1.0 at 2.9 eV, 0.95 at 3.5 eV and 10 at 7.6 eV.", "Light of 589 nm lies above the direct gap, so the index there is the real part of a complex one, which we haven't tested and which can change fast with the wavelength. The mean index doesn't rise from 656 nm to 486, where it is 2.35 and 2.28, so it has no Abbe number.", "Sunlight (AM1.5G) offers 14.0 mA/cm² above the band gap of 2.03 eV, of which a film 500 nm thick on a mirror, with no reflection at its front, absorbs 13.6. With only the radiative loss of a perfect absorber with that gap, a film's efficiency would be 21.6%. That is as uncertain as the absorption near the edge.", "The shift exceeds the gap that it corrects, so the strength of the absorption near the edge is uncertain. Where that absorption is strong, the index is uncertain too, even at long wavelengths. In a magnet one shift for all transitions is crude, and those within an ion's own shell, which colour many such crystals, are missing. With Bi, spin–orbit coupling could lower the edge by anything from almost nothing to about 1.2 eV, and no value from this spectrum is corrected for that. If p, d or f levels of Bi form a band edge, spin–orbit coupling mixes them, which can brighten a weak or forbidden transition, though not one that parity forbids, and can shrink the spread between polarisations. r²SCAN+rVV10 misplaces the f levels of Eu, so the transitions from or to them are unreliable.", "The remaining notes are on the crystal's structure and ground state.", "The crystal's strongest bonds, judged by their lengths, formed layers before its relaxation, and now form a three-dimensional network.", "Its Eu has a moment of about 6 μB, which marks it as trivalent, or nearly so. The real trivalent ion has no moment in its ground state, since its orbital moment, which is left out here, cancels its spin. r²SCAN+rVV10 also puts its one empty majority-spin 4f level at or just above the Fermi level, which closes any real gap or makes it far too narrow.", "The magnetic order is undecided, since the lowest states are too close to rank with confidence.", "The gap depends on the order: in r²SCAN+rVV10 and on the same k-points, another state, with opposed spins and no net moment, has a gap that is 0.05 eV wider."]}, "run_times": {"this_property": ["HSE06 single point (12 atoms, 32 k-points, spin-polarised): 20 s on 16 vCPUs (AMD EPYC).", "r²SCAN+rVV10 single point with independent-particle optics (12 atoms, 200 k-points, 100-point k-mesh for the optics, 116 bands, k·p interpolation between the k-points, spin-polarised): 37 s on 16 vCPUs (AMD EPYC).", "r²SCAN+rVV10 single point with independent-particle optics (12 atoms, 200 k-points, 1 k-point for the optics, 27 empty bands, spin-polarised): 43 s on 16 vCPUs (AMD EPYC).", "Together these used 27 vCPU-minutes."]}}